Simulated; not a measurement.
{"step": "SiH3Cl* → SiH2Cl* + H*", "covered_by": "SiCl*, 6 in the cell, or 5.4 a nm²", "face": "CoSi₂(111)", "about": "Part of a network of reactions for the thermal atomic layer deposition of CoSi2 on itself. The slab was cut from the crystal at rev-vdW-DF2's lattice (a = 5.349 Å), and is 10.7 Å thick, with its lowest 50% of atoms held and Si outermost. In rev-vdW-DF2 it had the lowest surface energy of 18 endings of 9 low-index faces that aren't polar, each in its smallest cell, at chemical potentials midway between those of the film's equilibria with its two neighbouring solids. In rev-vdW-DF2's tests of this slab with Cl, CO and an adatom, a finer k-mesh than the energies' moved an energy of adsorption by up to 0.02 eV (1.6%), a wider cell (where the site was the same) by 0.01 eV (1.2%), and more held layers by 0.09 eV (7.5%), where the percentages are of those energies' mean size.", "method": "Plane-wave PAW DFT in our DFT code. rev-vdW-DF2 made the structures and vibrations, from starts that learned potentials proposed, and r²SCAN+rVV10, optB88-vdW and RPBE are single points on those structures. optB88-vdW is close kin to rev-vdW-DF2, so their agreement shows little. RPBE has no dispersion, so it binds large fragments too weakly, to the slab and to each other. A star marks what is adsorbed. Energies are electronic, with no zero-point energy unless they say so. PET-MAD ran with D3 dispersion. The slab is Co36Si72, with its lowest 54 atoms held, in a cell of 1.12 nm² by 30 Å, with a dipole correction. Its k-mesh is 2×2 shifted for structures and 3×3 shifted for energies, which are extrapolated from a Gaussian smearing of 0.2 eV. Each energy had a search for lower electronic states. rev-vdW-DF2's also tested for a magnet, and the other methods have spin only where it found one. In a bond or a structure the slab's atoms are marked (s) and the layer's (l), and z is from the slab's highest atom under the layer alone. Atoms count as bonded within 1.22 times the sum of their covalent radii plus 0.1 Å, and hollows of different stacking aren't told apart. Wavenumbers are with the slab held still, so by the reduced mass the stretch of a bond to one of its atoms is too low, by up to about half where that atom is much the lighter. The layer is held still too, so the stretch of a heavy atom's bond to one of its light atoms can be several times too low. The layer's copies are spectators, and whatever the equation names is added to them. Every structure has that same count, which stay whole on the slab but are arranged anew, and its energy is taken against the layer alone, as its own search arranged it, which needn't be the lowest way. What is added can squeeze the spectators into the rest of a small cell, which can cost more than on a wide face at this coverage. Only a metal atom that is added, bare or in a complex, may bond to spectators, and not if one of its ligands is their like. Any other bond to one counts as another species, and so as another step. Whether such a layer would form, or last at a process's temperature, isn't tested here. Each reactant and product is at its lowest found, in a cell of its own with the whole layer. But SiH3Cl* was sought by landing the free molecule, so a lower form may lie behind a barrier. A path may pass through such a form, and the values still count from the given one.", "the_layer_alone_in_rev-vdW-DF2": {"copies_by_their_bonds": {"Si to 1 Co and 2 Si": 6}, "contacts_of_bonding_length_between_copies": {"Si–Si": 6}}, "search": "The learned potential PET-MAD began 18 scans and 40 guesses with the bonds half made, tried tops in 160 further arrangements of the spectators, and refined the lowest. DFT tried 3 of its lowest paths, and a lower one may exist. Moves between sites, of the spectators too, are taken to be faster than the step.", "known_errors": ["Against 15 barriers of small molecules on Ru, Rh, Ir and NiAl, derived from measurements (three are those of functionals that match molecular beams, one of them RPBE), the mean absolute error was 0.41 eV (46% of the mean size) in rev-vdW-DF2, 0.50 (55%) in r²SCAN+rVV10, 0.35 (39%) in optB88-vdW and 0.16 (18%) in RPBE. On average rev-vdW-DF2 put the 7 from the gas 0.56 eV (77%) too low, the 5 splittings on the surface 0.29 eV (31%) too low and the 3 recombinations 0.28 eV (22%) too high. In rev-vdW-DF2, 29 differences between them of over 0.2 eV (0.87 on average) were 58% off, and 86% had the right sign. So rev-vdW-DF2 missed our pass mark (0.2 eV and 25%, with differences under 50% off and 85% right in sign). RPBE met it. Trends between faces are barely tested. No measured case had a halogen, a precursor or a large ligand, or was on Mo or a silicide.", "That check is of clean faces. Among spectators only two values were checked, water's binding among O on Ru and CO's barrier to burning among O on Rh (with 0.44 of a layer, against the measured 0.5), and the mean absolute error was 0.18 eV (20% of the mean size) in rev-vdW-DF2, 0.33 (37%) in r²SCAN+rVV10, 0.18 (21%) in optB88-vdW and 0.27 (30%) in RPBE. These are too few for a pass.", "A lower arrangement may exist. A fragment that is no step's reactant has seldom had such a start.", "Of 161 random states and tops on covered faces, a search twice as long from another seed found one lower by over 0.1 eV for 29 (18%), by 1.12 eV at most, and only a higher one for 25. It found one for 1 of the 2 that had none.", "In 14 random cases with no spin in the narrower cells, VASP's r²SCAN+rVV10 gave the saddles' heights over their two ends within 0.008 eV of this program's on average (1.0% of their mean size), and 0.04 eV at worst."], "outcome": "The top is a saddle that was converged on DFT's forces, with a negative curvature along its mode. DFT relaxations from its two sides gave the structures before and after it. Those could stop at 0.05 eV/Å, so either may be a shelf and no true minimum.", "top_above_the_reactants_eV": {"covered": {"rev-vdW-DF2": 0.66, "r²SCAN+rVV10": 0.59, "optB88-vdW": 0.79, "RPBE": 0.89, "range": "0.30 eV, 41% of their mean size (0.20 eV without RPBE)"}, "clean": {"rev-vdW-DF2": 0.33, "r²SCAN+rVV10": 0.24, "optB88-vdW": 0.39, "RPBE": 0.4}}, "top_above_the_free_molecule_eV": {"covered": {"rev-vdW-DF2": 0.25, "r²SCAN+rVV10": 0.19, "optB88-vdW": 0.25, "RPBE": 1.11, "range": "0.92 eV, 204% of their mean size (0.06 eV without RPBE)", "signs": "agree"}, "clean": {"rev-vdW-DF2": 0.04, "r²SCAN+rVV10": -0.06, "optB88-vdW": 0.02, "RPBE": 0.54}}, "top_above_the_products_eV": {"covered": {"rev-vdW-DF2": 1.28, "r²SCAN+rVV10": 1.55, "optB88-vdW": 1.18, "RPBE": 1.13, "range": "0.42 eV, 33% of their mean size (0.37 eV without RPBE)"}, "clean": {"rev-vdW-DF2": 1.38, "r²SCAN+rVV10": 1.55, "optB88-vdW": 1.27, "RPBE": 1.22}}, "reaction_energy_eV": {"covered": {"rev-vdW-DF2": -0.61, "r²SCAN+rVV10": -0.96, "optB88-vdW": -0.39, "RPBE": -0.24, "range": "0.72 eV, 131% of their mean size (0.57 eV without RPBE)", "signs": "agree"}, "clean": {"rev-vdW-DF2": -1.05, "r²SCAN+rVV10": -1.31, "optB88-vdW": -0.88, "RPBE": -0.82}}, "rise_of_the_top_from_the_clean_face_eV": {"rev-vdW-DF2": 0.21, "r²SCAN+rVV10": 0.25, "optB88-vdW": 0.22, "RPBE": 0.58, "range": "0.37 eV, 117% of their mean size (0.04 eV without RPBE)", "signs": "agree"}, "rates": {"about": "By transition-state theory, at kT/h over the highest in free energy of the top and the two sides, with no tunnelling, diffusion or count of equivalent paths. Where two fragments meet, a constant is per site, and is to be multiplied by both coverages. The adsorbate's atoms vibrate harmonically on a rigid slab, with imaginary modes and those under 50 cm⁻¹ raised to that, which understates the entropy of what is loosely bound. They leave out the layer's own vibrations and the entropy of its arrangements.", "°C": [200, 300, 400], "forward": {"rev-vdW-DF2_zero_point_change_to_the_top_eV": -0.03, "rev-vdW-DF2_prefactor_over_the_top_at_300_°C_per_s": "1.5e+11", "log10_rate_constant_per_s": {"rev-vdW-DF2": [4.5, 5.6, 6.5], "r²SCAN+rVV10": [5.2, 6.3, 7.0], "optB88-vdW": [3.1, 4.5, 5.5], "RPBE": [2.1, 3.6, 4.8], "range": [3.1, 2.7, 2.2], "range_without_RPBE": [2.1, 1.8, 1.5]}}, "backward": {"rev-vdW-DF2_zero_point_change_to_the_top_eV": -0.02, "rev-vdW-DF2_prefactor_over_the_top_at_300_°C_per_s": "1.1e+13", "log10_rate_constant_per_s": {"rev-vdW-DF2": [-0.4, 2.0, 3.7], "r²SCAN+rVV10": [-3.3, -0.4, 1.6], "optB88-vdW": [0.6, 2.8, 4.4], "RPBE": [1.2, 3.3, 4.8], "range": [4.5, 3.7, 3.2], "range_without_RPBE": [3.9, 3.2, 2.8]}}, "from_the_gas": {"about": "Of an ideal gas that is trapped at every collision, and then either leaves or takes this step, on 15 sites a nm². It assumes a free way to where the path begins, which may be a ready hole in the layer, so the real chance may be orders of magnitude lower.", "collisions_per_site_and_s_at_10_Pa": [9900.0, 9000.0, 8300.0], "log10_chance_per_collision_if_the_way_in_is_free": {"rev-vdW-DF2": [-6.3, -5.7, -5.3], "r²SCAN+rVV10": [-5.7, -5.2, -4.9], "optB88-vdW": [-6.3, -5.7, -5.3], "RPBE": [-15.5, -13.3, -11.8], "range": [9.8, 8.1, 6.9], "range_without_RPBE": [0.6, 0.5, 0.4]}}}, "in_rev-vdW-DF2": {"apart": {"SiH3Cl*": "it lies clear of the slab", "H*": "H to 1 Co and 1 Si", "SiH2Cl*": "Si to 1 Co and 3 Si"}, "along_the_path": {"before": {"eV_against_the_top_on_the_structures_mesh": -0.63, "parting_Si1–H2_Å": 1.49, "bonded": "no bond to the slab"}, "top": {"eV_against_the_top_on_the_structures_mesh": 0.0, "parting_Si1–H2_Å": 1.65, "bonded": "Si to 1 Si; H to 1 Si"}, "after": {"eV_against_the_top_on_the_structures_mesh": -1.15, "parting_Si1–H2_Å": 2.67, "bonded": "Si to 1 Co and 2 Si; H to 1 Si"}}, "at_the_top": {"bonds_to_the_slab_Å": {"Si1–Si(s)": [2.79], "H2–Si(s)": [1.67]}, "own_bonds_Å": {"Si1–H2": 1.65, "Si1–H3": 1.48, "Si1–H4": 1.48, "Si1–Cl5": 2.11}, "bader_charge_e": -0.26, "bader_charges_e": {"Si1": 2.43, "H2": -0.7, "H3": -0.64, "H4": -0.63, "Cl5": -0.72}, "work_function_eV": {"the_layer_alone": 4.97, "with_it": 5.1}, "wavenumbers_cm-1": "164i 31 52 127 165 266 428 505 651 789 846 1131 1443 2154 2208", "to_the_nearest_spectators_Å": ["H3–Cl(l) 2.81", "H4–Cl(l) 2.82", "Si1–Cl(l) 3.63"], "structure_Å": "Si1 0.00 0.00 2.27; H2 -1.22 -0.90 1.61; H3 1.47 0.17 2.30; H4 -0.72 1.26 2.54; Cl5 -0.17 -1.36 3.87; Si(s) -1.45 -0.67 -0.02; Cl(l) 4.06 0.39 3.36; Cl(l) -1.68 3.79 3.36; Cl(l) -3.42 0.41 3.42"}}, "notes": ["In RPBE the reactant lies above the free molecule at this structure, so barriers and rates from that state mean little there."], "doubts": ["The barrier to getting through the layer from the gas has no estimate here, and may be what limits this step."], "run_times": ["a search for a fragment's layers with the learned potential PET-MAD (144 atoms): 2,757 s on 16 vCPUs (AMD EPYC).", "anneals by molecular dynamics, and relaxations with a learned potential, and not DFT (120 atoms): 123 s on one shared H100.", "relaxations with a learned potential, and not DFT (120 atoms): 1 s on one shared H100.", "rev-vdW-DF2 relaxation of a slab in our DFT code, 3 runs (120 atoms): 65 to 99 s each on 16 vCPUs (AMD EPYC, Intel Xeon).", "rev-vdW-DF2 single point on a slab in our DFT code, with a search for lower electronic states, 4 runs (120 to 125 atoms): 93 to 711 s each on 16 vCPUs (AMD EPYC, Intel Xeon).", "a search for a fragment's poses with the learned potential PET-MAD (113 atoms): 279 s on 16 vCPUs (AMD EPYC).", "a search for a step's saddles with the learned potential PET-MAD, 2 runs (113 to 125 atoms): 3,178 to 4,017 s each on 16 vCPUs (AMD EPYC).", "a search for a fragment's poses among spectators with the learned potential PET-MAD (125 atoms): 545 s on 16 vCPUs (AMD EPYC).", "rev-vdW-DF2 search for a saddle and its ends in our DFT code, with the learned potential PET-MAD choosing the steps (125 atoms): 916 s on 16 vCPUs (AMD EPYC).", "r²SCAN+rVV10 single point on a slab in our DFT code, with a search for lower electronic states, 2 runs (120 to 125 atoms): 187 to 337 s each on 16 vCPUs (AMD EPYC, Intel Xeon).", "optB88-vdW single point on a slab in our DFT code, with a search for lower electronic states, 2 runs (120 to 125 atoms): 47 to 90 s each on 16 vCPUs (AMD EPYC).", "RPBE single point on a slab in our DFT code, with a search for lower electronic states, 2 runs (120 to 125 atoms): 49 to 191 s each on 16 vCPUs (AMD EPYC, Intel Xeon).", "rev-vdW-DF2 force constants of an adsorbate by finite differences in our DFT code (125 atoms): 621 s on 16 vCPUs (AMD EPYC)."]}